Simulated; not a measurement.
{"formula": "ZrTi5Co4", "space_group": "P4/mmm", "property": "plasma frequency and Fermi velocity", "method": {"name": "r²SCAN", "program": "The DFT code and BoltzTraP2 26.3.1", "known_error": "In our tests on 28 metals, its plasma frequencies missed the measured ones by 13% in the median and were mostly too high, most of all in the magnets Fe and FeSn, at 1.7 and 2.6 times the measured."}, "notes": ["BoltzTraP2 interpolated the bands from 2240 irreducible k-points. The sums over the Fermi surface are at 300 K, without spin–orbit coupling. The plasma frequency is Drude's, unscreened. All electrons are taken to have one mean free path λ, which isn't calculated. Correlations that make electrons heavier are left out.", "These are the figures of the magnetic order that is given, and can change much with that order.", "The remaining notes are on the crystal's structure and ground state.", "r²SCAN puts the magnetic metals Cr, Fe and Co too low in energy beside many of their compounds, so one that has been made can seem unstable, most of all where that element is among its competing phases.", "r²SCAN can give a metal moments that are too large, or that the real one lacks, and can choose the wrong order."], "caution": "The crystal's structure or ground state is in some doubt; see the notes after the results.", "values": {"plasma_frequency_eV": 3.49, "rms_fermi_velocity_1e5_m_per_s": 3.13, "resistivity_times_mean_free_path_1e-16_ohm_m2": 13.8, "lowest_plasma_frequency_eV": 2.83, "highest_plasma_frequency_eV": 3.77, "resistivity_times_mean_free_path_along_best_axis_1e-16_ohm_m2": 12.0, "resistivity_times_mean_free_path_along_worst_axis_1e-16_ohm_m2": 19.3, "spin_polarisation_of_current_percent": 39}, "structure": {"cell": {"a": 3.006, "c": 16.189}, "sites": [["Zr", "1a", 0, 0, 0], ["Ti", "1d", 0.5, 0.5, 0.5], ["Ti", "2h", 0.5, 0.5, 0.1326], ["Ti", "2h", 0.5, 0.5, 0.3162], ["Co", "2g", 0, 0, 0.2249], ["Co", "2g", 0, 0, 0.4081]], "relaxed_in": "r²SCAN", "starting_structure": "a calculated one from the Alexandria database"}, "ground_state": {"method": "r²SCAN", "program": "dft", "energy_above_hull_meV_per_atom": 28, "magnetic_order": "ferromagnetic", "kind_of_order_is_decided_in_this_method": false}, "notes_on_the_results": {"notes": ["The plasma frequency is 3.77 eV in the ab plane and 2.83 along c, with a root mean square of 3.49.", "The resistivity times λ is 12.0 × 10⁻¹⁶ Ω m² in the ab plane and 19.3 along c, with a harmonic mean of 13.8.", "The mean plasma frequency is 2.90 eV for the majority spin and 1.93 eV for the minority spin, which add in squares. In these sums the two spins have 0.48 and 0.21 states per eV and atom, with root-mean-square velocities of 3.12 and 3.15 × 10⁵ m/s. With one relaxation time, the current's spin polarisation is 39%, in favour of the majority spin.", "The remaining notes are on the crystal's structure and ground state.", "The magnetic order is undecided, since the lowest states are too close to rank with confidence."]}, "run_times": {"this_property": ["r²SCAN single point with band energies, 14 runs (10 atoms, 576 k-points, spin-polarised): from 17 s (bands at 63 k-points) to 34 s (bands at 448 k-points) on 16 vCPUs (AMD EPYC), summing to 6.6 min.", "BoltzTraP2, band interpolation and Boltzmann transport, 5 runs (10 atoms, 17 bands): from 6 s (63 irreducible k-points) to 60 s (2,240 irreducible k-points) on 4 vCPUs (AMD EPYC), summing to 92 s.", "Together these used 1.9 vCPU-hours."]}}